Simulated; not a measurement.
{"material": "amorphous Al₀.₆P₀.₄O₁.₉ on InGaP₂", "family": "amorphous insulators on silicon, germanium and other cubic channels", "design": {"channel": "InGaP2", "host": "Al", "guest": "P", "share": 0.4, "nitrogen": 0}, "what": "one cell of amorphous Al₀.₆P₀.₄O₁.₉", "formula": "Al24O76P16", "method": "Quenched from the melt with the learned potential PET-MAD, which also gave the vibrations, and relaxed with its cell in r²SCAN (our DFT code). The gap with vibrations is from one snapshot, so its difference from the gap at rest is noisy. A gap is at Γ. It passes over one filled level for every 20 anions, and up to as many empty ones that are spread over fewer than ten atoms. The optical permittivity is from r²SCAN in VASP.", "check_against_measurements": {"summary": "This method failed its check, against internal photoemission from one group on 12 channels and photoemission from seven groups on silicon. Between channels, a change in the insulator's conduction edge over the channel's valence edge was 0.68 eV off (root mean square), where 0.5 was allowed and predicting no change gives 0.70. A change of insulator was 0.69 eV off for electrons, against 0.64, and 0.87 for holes, against 0.92. Without silica, both were about twice as far off as predicting no change. Against internal photoemission, the conduction edges of insulators other than silica lay 0.5 eV too low on silicon, on average, and 0.5 eV too high on germanium. Barriers for holes were 0.7 eV too high on average, and Al₂O₃'s and HfO₂'s on silicon 0.9 to 2.3 eV too high. Nine of the alloy channels weren't compared, SiGe among them. The channel's gap, which the barrier for electrons subtracts, is unchecked, as are the density, the permittivity and the bonds.", "properties": {}}, "caveats": ["By our own rule, a cell is partly crystallised if its cations' strongest Bragg peak is over half a perfect crystal's. Glassy ones have 0.15 to 0.4 of it, and some lie between.", "The hybrid's gaps of these glasses can miss those of real films by about 2 eV either way. Silica's is 9.9 eV against a measured 8.9 (Afanas'ev and Stesmans, 2000)."], "quench_ps": 13.8, "partly_crystallised": false, "density_g_cm3": 2.327, "optical_permittivity_zz": 2.197, "gap_ev": {"r2scan": 4.86, "hse06": 5.947, "dielectric_dependent_pbe0": 8.798, "dielectric_dependent_pbe0_with_vibrations": 8.539}, "cations": {"Al": {"anions_around": 4.042, "median_bond_angstrom": 1.77}, "P": {"anions_around": 4.0, "median_bond_angstrom": 1.526}}, "largest_force_left_ev_angstrom": 0.053, "structure_from_learned_potential": {"lattice_angstrom": [[11.93, 0.0, 0.0], [0.0, 11.93, 0.0], [0.0, 0.0, 11.93]], "sites_fractional": [["O", 0.2312, 0.1747, 0.2491], ["O", 0.293, 0.7479, 0.5259], ["O", 0.4255, 0.4986, 0.5545], ["O", 0.0232, 0.7782, 0.2249], ["O", 0.7338, 0.4522, 0.2836], ["O", 0.9217, 0.4226, 0.2127], ["O", 0.0323, 0.7014, 0.984], ["P", 0.9637, 0.77, 0.8987], ["O", 0.5024, 0.4856, 0.284], ["O", 0.0525, 0.1765, 0.1392], ["O", 0.7786, 0.2597, 0.8297], ["O", 0.6226, 0.4654, 0.4865], ["O", 0.8643, 0.4558, 0.899], ["O", 0.1866, 0.2094, 0.8269], ["Al", 0.3787, 0.3557, 0.5462], ["O", 0.4138, 0.6301, 0.1637], ["P", 0.5426, 0.5544, 0.8036], ["Al", 0.0333, 0.9856, 0.5899], ["O", 0.9291, 0.2117, 0.5246], ["O", 0.034, 0.7915, 0.7937], ["O", 0.4844, 0.8562, 0.8092], ["P", 0.0548, 0.1977, 0.494], ["P", 0.237, 0.8534, 0.499], ["Al", 0.7884, 0.579, 0.9215], ["P", 0.545, 0.5388, 0.5565], ["O", 0.0222, 0.0533, 0.713], ["Al", 0.2756, 0.2235, 0.9452], ["O", 0.8153, 0.0293, 0.4], ["O", 0.6435, 0.5849, 0.8747], ["Al", 0.212, 0.306, 0.3258], ["Al", 0.8677, 0.5159, 0.5628], ["Al", 0.9168, 0.4256, 0.0496], ["O", 0.9017, 0.8393, 0.3756], ["O", 0.8994, 0.2762, 0.0434], ["O", 0.3899, 0.7437, 0.9581], ["O", 0.5069, 0.0916, 0.4569], ["Al", 0.8374, 0.9333, 0.0529], ["O", 0.1283, 0.2319, 0.5918], ["O", 0.4892, 0.4529, 0.0795], ["O", 0.5859, 0.241, 0.7556], ["P", 0.069, 0.4801, 0.714], ["O", 0.085, 0.5617, 0.8122], ["Al", 0.6583, 0.0034, 0.897], ["O", 0.8059, 0.4312, 0.6611], ["O", 0.5786, 0.2659, 0.3553], ["Al", 0.4413, 0.2086, 0.7436], ["O", 0.9341, 0.881, 0.9551], ["O", 0.14, 0.9934, 0.1882], ["O", 0.8752, 0.0722, 0.0878], ["P", 0.6555, 0.2491, 0.8626], ["Al", 0.1543, 0.8538, 0.2433], ["Al", 0.6038, 0.4096, 0.352], ["Al", 0.8608, 0.3708, 0.7768], ["O", 0.8022, 0.642, 0.5432], ["O", 0.297, 0.3583, 0.0034], ["O", 0.689, 0.1846, 0.511], ["O", 0.3057, 0.3249, 0.4312], ["P", 0.569, 0.2025, 0.4687], ["O", 0.1451, 0.8816, 0.6043], ["O", 0.2043, 0.4072, 0.2247], ["Al", 0.1642, 0.8576, 0.7581], ["P", 0.8554, 0.3935, 0.3165], ["O", 0.8338, 0.8589, 0.1784], ["O", 0.232, 0.5806, 0.0276], ["O", 0.4614, 0.4705, 0.8492], ["O", 0.9019, 0.9229, 0.5608], ["Al", 0.6944, 0.7303, 0.5574], ["Al", 0.3124, 0.6945, 0.0814], ["O", 0.6098, 0.3398, 0.9406], ["O", 0.3428, 0.3014, 0.6798], ["O", 0.8557, 0.7021, 0.873], ["O", 0.7089, 0.9171, 0.9921], ["O", 0.3096, 0.9607, 0.4982], ["P", 0.5743, 0.8776, 0.7077], ["O", 0.0707, 0.0707, 0.4743], ["Al", 0.8161, 0.1729, 0.4413], ["O", 0.1876, 0.968, 0.8447], ["P", 0.8299, 0.9158, 0.4566], ["O", 0.618, 0.6042, 0.1576], ["O", 0.0805, 0.2667, 0.3901], ["P", 0.3979, 0.7578, 0.8338], ["O", 0.2887, 0.7709, 0.7737], ["O", 0.6364, 0.9778, 0.757], ["O", 0.1855, 0.439, 0.6816], ["O", 0.0102, 0.3696, 0.7541], ["O", 0.5635, 0.6608, 0.5286], ["P", 0.9012, 0.7844, 0.2558], ["O", 0.5142, 0.8991, 0.5998], ["O", 0.0627, 0.4559, 0.0292], ["Al", 0.4282, 0.0165, 0.56], ["O", 0.4142, 0.0817, 0.6857], ["P", 0.1704, 0.1126, 0.1583], ["O", 0.1649, 0.8583, 0.3915], ["O", 0.8897, 0.4481, 0.425], ["O", 0.6457, 0.1392, 0.9317], ["O", 0.0065, 0.5362, 0.6188], ["O", 0.5878, 0.522, 0.6853], ["Al", 0.1969, 0.2924, 0.7031], ["Al", 0.206, 0.441, 0.089], ["P", 0.5042, 0.5425, 0.1686], ["Al", 0.4559, 0.3675, 0.9605], ["O", 0.6538, 0.7794, 0.6956], ["Al", 0.0998, 0.0814, 0.8294], ["O", 0.7197, 0.8562, 0.4793], ["O", 0.8256, 0.2695, 0.3281], ["O", 0.8184, 0.5494, 0.0663], ["O", 0.4132, 0.2318, 0.8923], ["O", 0.8407, 0.6722, 0.2669], ["O", 0.0084, 0.128, 0.9383], ["P", 0.9557, 0.1628, 0.0474], ["Al", 0.7562, 0.5769, 0.194], ["O", 0.2468, 0.791, 0.158], ["O", 0.2319, 0.1236, 0.0454], ["Al", 0.1026, 0.578, 0.9549], ["O", 0.5071, 0.2784, 0.5505], ["O", 0.4647, 0.6587, 0.7764]]}, "structure_after_r2scan": {"lattice_angstrom": [[11.864, -0.303, 0.03], [-0.303, 12.055, 0.032], [0.03, 0.032, 11.781]], "sites_fractional": [["O", 0.2281, 0.173, 0.2526], ["O", 0.2765, 0.7473, 0.5349], ["O", 0.4273, 0.4933, 0.5544], ["O", 0.0204, 0.7796, 0.2173], ["O", 0.736, 0.4511, 0.284], ["O", 0.9257, 0.4229, 0.2129], ["O", 0.0371, 0.6992, 0.9856], ["P", 0.9685, 0.7675, 0.9021], ["O", 0.5019, 0.4779, 0.2833], ["O", 0.0476, 0.1692, 0.1457], ["O", 0.7759, 0.2619, 0.8298], ["O", 0.6243, 0.463, 0.4873], ["O", 0.8648, 0.4553, 0.9019], ["O", 0.1798, 0.2123, 0.8292], ["Al", 0.3782, 0.3505, 0.5452], ["O", 0.4146, 0.6266, 0.1718], ["P", 0.543, 0.5569, 0.8044], ["Al", 0.0295, 0.9844, 0.5937], ["O", 0.9261, 0.2088, 0.5296], ["O", 0.0387, 0.7901, 0.7947], ["O", 0.4978, 0.8557, 0.8108], ["P", 0.0512, 0.1973, 0.4965], ["P", 0.2291, 0.852, 0.5014], ["Al", 0.7894, 0.5745, 0.9249], ["P", 0.5478, 0.5374, 0.5535], ["O", 0.0127, 0.051, 0.7168], ["Al", 0.2711, 0.2253, 0.9465], ["O", 0.8107, 0.0335, 0.4004], ["O", 0.6443, 0.5851, 0.8781], ["Al", 0.2101, 0.3044, 0.3237], ["Al", 0.8737, 0.5226, 0.5623], ["Al", 0.9166, 0.4231, 0.0519], ["O", 0.9041, 0.8565, 0.3628], ["O", 0.9003, 0.272, 0.0476], ["O", 0.3987, 0.748, 0.9664], ["O", 0.5037, 0.089, 0.4548], ["Al", 0.8361, 0.9288, 0.0451], ["O", 0.1256, 0.2344, 0.5942], ["O", 0.4903, 0.4607, 0.0744], ["O", 0.5819, 0.2474, 0.7542], ["P", 0.0769, 0.4845, 0.7113], ["O", 0.0965, 0.5659, 0.8097], ["Al", 0.6616, 0.0065, 0.8859], ["O", 0.8092, 0.4373, 0.6622], ["O", 0.5786, 0.2639, 0.3526], ["Al", 0.4367, 0.2067, 0.7439], ["O", 0.9423, 0.8769, 0.959], ["O", 0.1374, 0.9898, 0.1895], ["O", 0.8667, 0.0672, 0.0895], ["P", 0.6513, 0.2497, 0.8628], ["Al", 0.1542, 0.8522, 0.243], ["Al", 0.6035, 0.4068, 0.3515], ["Al", 0.862, 0.3745, 0.7768], ["O", 0.8094, 0.6454, 0.544], ["O", 0.2957, 0.3598, 0.0022], ["O", 0.685, 0.1869, 0.5137], ["O", 0.3064, 0.3217, 0.4279], ["P", 0.5662, 0.2012, 0.4676], ["O", 0.1419, 0.8868, 0.6076], ["O", 0.2032, 0.4047, 0.2226], ["Al", 0.1703, 0.8607, 0.7611], ["P", 0.8566, 0.396, 0.3177], ["O", 0.8271, 0.8461, 0.167], ["O", 0.2355, 0.5829, 0.0298], ["O", 0.4624, 0.4656, 0.8439], ["O", 0.8969, 0.921, 0.5574], ["Al", 0.7006, 0.7281, 0.5511], ["Al", 0.3174, 0.6951, 0.0901], ["O", 0.6095, 0.3366, 0.9452], ["O", 0.3399, 0.2969, 0.6804], ["O", 0.858, 0.699, 0.8765], ["O", 0.7116, 0.9159, 0.9748], ["O", 0.3098, 0.956, 0.4947], ["P", 0.581, 0.8782, 0.7003], ["O", 0.0667, 0.0725, 0.4773], ["Al", 0.8121, 0.1744, 0.4437], ["O", 0.1866, 0.9749, 0.8438], ["P", 0.8283, 0.919, 0.4497], ["O", 0.62, 0.6082, 0.1639], ["O", 0.0768, 0.2659, 0.3903], ["P", 0.405, 0.7602, 0.8402], ["O", 0.2953, 0.7787, 0.7824], ["O", 0.6482, 0.9809, 0.7426], ["O", 0.1919, 0.442, 0.6794], ["O", 0.0124, 0.375, 0.7541], ["O", 0.5685, 0.6568, 0.5166], ["P", 0.8989, 0.786, 0.2509], ["O", 0.5115, 0.8972, 0.5974], ["O", 0.0634, 0.4557, 0.0264], ["Al", 0.4276, 0.0125, 0.562], ["O", 0.4139, 0.0781, 0.6879], ["P", 0.1657, 0.1101, 0.1611], ["O", 0.1571, 0.8546, 0.3931], ["O", 0.8935, 0.453, 0.4254], ["O", 0.6359, 0.1363, 0.9261], ["O", 0.0167, 0.5392, 0.6147], ["O", 0.5904, 0.5333, 0.6839], ["Al", 0.1935, 0.297, 0.7063], ["Al", 0.2062, 0.4417, 0.0862], ["P", 0.5047, 0.5429, 0.1708], ["Al", 0.4563, 0.3675, 0.9602], ["O", 0.6559, 0.7815, 0.6864], ["Al", 0.0948, 0.0804, 0.8313], ["O", 0.7187, 0.8502, 0.4656], ["O", 0.824, 0.2729, 0.332], ["O", 0.8194, 0.5459, 0.0706], ["O", 0.4092, 0.2324, 0.8935], ["O", 0.8391, 0.6735, 0.2762], ["O", 0.0041, 0.1262, 0.9412], ["P", 0.9511, 0.1597, 0.0512], ["Al", 0.7568, 0.5779, 0.1973], ["O", 0.2525, 0.7912, 0.1645], ["O", 0.2263, 0.1246, 0.0466], ["Al", 0.1063, 0.5799, 0.955], ["O", 0.5031, 0.2744, 0.5484], ["O", 0.4637, 0.6582, 0.7844]]}, "run_times": ["r²SCAN and HSE06 on the channel's crystal in our DFT code (8 atoms): 85 s on 16 vCPUs (Intel Xeon).", "melt, quench and vibrations of the glass with PET-MAD, 6 runs (116 atoms): 2,844 to 3,034 s each on 4 vCPUs (AMD EPYC).", "r²SCAN relaxation of the glass in our DFT code, with no result: 338 s on 16 vCPUs (AMD EPYC).", "r²SCAN relaxation of the glass in our DFT code, 5 runs (116 atoms): 113 to 223 s each on 16 vCPUs (AMD EPYC).", "levels of the glass in our DFT code, once with HSE06 and twice with dielectric-dependent PBE0, 5 runs (116 atoms): 289 to 526 s each on 16 vCPUs (AMD EPYC, Intel Xeon).", "melt and quench of the insulator on the channel with PET-MAD, 10 runs (245 atoms): 583 to 2,730 s each on 16 vCPUs (AMD EPYC, Intel Xeon).", "r²SCAN relaxation of the stack in our DFT code, 10 runs (245 atoms): 222 to 728 s each on 16 vCPUs (AMD EPYC, Intel Xeon)."]}